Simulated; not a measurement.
{"formula": "NbNi2Pd", "space_group": "Pmmn", "property": "optical response and colour of a metal", "method": {"name": "r²SCAN", "program": "dft", "known_error": "In our tests on 21 metals, its reflectance near 633 nm missed the measured one by 4 percentage points in the median, but by 19 to 28 in copper, TiN and AuAl₂, and in an earlier test by 38 in VN."}, "notes": ["The spectrum is that of independent particles, without local fields or spin–orbit coupling. The free electrons' damping isn't calculated, but taken as 0.1 eV. The transitions between bands are smeared by 0.1 eV, and their lifetimes, which would smooth peaks and dips, are left out.", "A reflectance is a flat surface's at normal incidence, and the colour is that of its mirror reflection in daylight. They and ε are means over polarisations. The film is free-standing and has that mean ε, and the sunlight is AM1.5G. The sphere is far smaller than the wavelength, and a value for a range is a mean over photon energy.", "The lowest plasmon is taken as the first energy at which ε₁ rises through zero with an ε₂ under 2, or under 5 if that zero is sharp. The strongest peak of energy loss can lie far higher. Over 8 eV ε₁ often grazes zero, so the plasmon can be many eV wide, and another zero could have counted. Its energy hasn't been tested against measurement."], "structure": {"origin_choice": 2, "cell": {"a": 4.353, "b": 5.307, "c": 4.56}, "sites": [["Nb", "2a", 0.25, 0.25, 0.1744], ["Ni", "4e", 0.25, 0.0013, 0.6653], ["Pd", "2b", 0.25, 0.75, 0.1817]], "relaxed_in": "r²SCAN", "starting_structure": "a calculated one from the Alexandria database"}, "values": {"unscreened_plasma_energy_of_free_electrons_eV": 3.57, "least_unscreened_plasma_energy_over_polarisations_eV": 2.85, "polarisation_of_plasmon_and_onset": "along b", "lowest_plasmon_eV": 10.11, "interband_onset_eV": null, "reflectance_percent": {"450 nm": 60, "550 nm": 59, "633 nm": 59, "650 nm": 59}, "permittivity_at_633_nm": {"ε1": 8.4, "ε2": 34}, "interband_ε2": {"0.5 eV": 38, "0.75 eV": 34, "1 eV": 34, "1.25 eV": 34, "1.5 eV": 36, "2 eV": 33, "3 eV": 30, "5 eV": 7.8}, "colour_CIELAB": {"L*": 81, "a*": 0, "b*": -1, "C*": 1}, "sunlight_absorbed_by_an_opaque_piece_percent": 40, "daylight_through_a_10_nm_film_percent": 12, "width_of_hyperbolic_range_eV": 0.0, "absorption_of_a_small_sphere_in_water_um2_per_um3": {"400 to 700 nm": 7.7, "700 to 1350 nm": 3.1}, "mean_interband_ε2_from_800_to_2500_nm": 35}, "ground_state": {"method": "r²SCAN", "program": "dft", "energy_above_hull_meV_per_atom": 58, "magnetic_order": "none"}, "notes_on_the_results": {"notes": ["The free electrons' plasma energy is 3.57 eV (3.8 along a, 4.0 along b and 2.8 along c). The plasmon is given for light polarised along b, where the crystal conducts best. That polarisation's ε₁ first rises through zero at 0.57 eV, but with an ε₂ of 40 that is too damped to count as a plasmon. The lowest zero that is sharp, or has little loss, is the plasmon at 10.11 eV.", "For light polarised along b, the ε₂ of the transitions between bands is already over 1 at 0.3 eV, the lowest energy that is looked at, so no onset is given. A clear window, in which it stays under 1 just above the plasmon, is looked for only where the plasmon lies under 5 eV.", "At 633 nm, depending on the polarisation, it reflects 60% along a, 55% along b and 62% along c, a contrast of 7 points.", "The absorption of a small sphere of it in water has no strong, clear peak between 0.5 and 5 eV, but rises to 58 μm² per μm³ by 5 eV. The sphere's plasmon needs ε₁ near −3.5 and a small ε₂.", "From 2.58 eV to 3.03 eV, ε₁ is negative for one polarisation and positive for another, and that is the widest of several such stretches. But to count as hyperbolic it has to be larger in size than ε₂ in both, and no such range is 0.05 eV wide. Within that stretch it comes nearest at 2.89 eV, where ε is 5.2 + 28i along a, −6.4 + 35i along b and −5.2 + 32i along c."]}, "run_times": {"this_property": ["r²SCAN single point with independent-particle optics (8 atoms, 560 k-points, 280-point k-mesh for the optics, 143 bands, k·p interpolation between the k-points): 1.9 min on 4 vCPUs (AMD EPYC)."]}}